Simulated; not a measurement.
{"formula": "La7PBr12", "space_group": "R-3", "property": "band gap", "method": {"name": "HSE06, without phonons or spin–orbit coupling, but for the values that name the coupling", "program": "dft", "known_error": "In our tests on 27 semiconductors to which it gave under 1 eV, HSE06 missed the measured gap by 0.2 eV on average."}, "notes": ["The change that spin–orbit coupling makes to the gap is from HSE06 made self-consistent with it.", "Coordinates of k are in the reciprocal axes of the conventional cell."], "caution": "Some of these results are doubtful; see the notes after them.", "values": {"band_gap_eV": 0.17, "gap_type": "direct", "valence_top_at": "zone-boundary point k = (0.5, 0, 0.5)", "conduction_bottom_at": "zone-boundary point k = (0.5, 0, 0.5)", "least_direct_gap_eV": 0.17, "band_gap_with_spin_orbit_eV": 0.17, "least_direct_gap_with_spin_orbit_eV": 0.17}, "structure": {"cell": {"a": 15.176, "c": 10.322}, "sites": [["La", "3a", 0, 0, 0], ["La", "18f", 0.0476, 0.1694, 0.3459], ["P", "3b", 0, 0, 0.5], ["Br", "18f", 0.0203, 0.5888, 0.1677], ["Br", "18f", 0.0515, 0.1847, 0.8407]], "relaxed_in": "r²SCAN+rVV10", "starting_structure": "a calculated one from the Alexandria database"}, "ground_state": {"method": "r²SCAN+rVV10", "program": "dft", "energy_above_hull_meV_per_atom": 26, "band_gap_eV": 0.06, "magnetic_order": "none"}, "notes_on_the_results": {"notes": ["In so narrow a gap the coupling may have inverted the bands, which this calculation doesn't check."]}, "run_times": {"this_property": ["HSE06 single point with band energies, 3 runs (20 atoms, 3×3×3 k-mesh): from 28 s (bands at 3 k-points) to 42 s (bands at 9 k-points) on 32 vCPUs, summing to 98 s.", "HSE06 single point with band energies, 2 runs (20 atoms, 2×2×2 k-mesh, bands at 9 k-points): 63 to 87 s each on 16 vCPUs (Intel Xeon).", "r²SCAN+SOC single point with band energies (20 atoms, 3×3×3 k-mesh, with a search for the band edges over many further k-points): 24 s on 16 vCPUs (Intel Xeon).", "HSE06 single point (20 atoms, 2×2×2 k-mesh): 19 s on 16 vCPUs (Intel Xeon).", "HSE06+SOC single point with band energies, 3 runs (20 atoms, 3×3×3 k-mesh): from 6.7 min (bands at 1 k-point) to 15 min (bands at 9 k-points) on 16 vCPUs (Intel Xeon), summing to 37 min.", "r²SCAN single point (20 atoms, 3×3×3 k-mesh): 18 s on 4 vCPUs (Intel Xeon).", "r²SCAN single point, 2 runs (20 atoms): 9 s (4×4×4 k-mesh) and 19 s (162 k-points) on 16 vCPUs (Intel Xeon).", "r²SCAN single point with band energies, 2 runs (20 atoms, 32 k-points): 11 s (bands at 9 k-points) and 25 s (bands at 42 k-points) on 16 vCPUs (Intel Xeon).", "Together these used 12 vCPU-hours."]}}